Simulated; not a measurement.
{"formula": "Ca12Cu6In", "space_group": "Im-3", "property": "plasma frequency and Fermi velocity", "method": {"name": "r²SCAN", "program": "The DFT code and BoltzTraP2 26.3.1", "known_error": "In our tests on 28 metals, its plasma frequencies missed the measured ones by 13% in the median and were mostly too high, most of all in the magnets Fe and FeSn, at 1.7 and 2.6 times the measured."}, "notes": ["BoltzTraP2 interpolated the bands from 433 irreducible k-points. The sums over the Fermi surface are at 300 K, without spin–orbit coupling. The plasma frequency is Drude's, unscreened. All electrons are taken to have one mean free path λ, which isn't calculated. Correlations that make electrons heavier are left out."], "structure": {"cell": {"a": 10.278}, "sites": [["Ca", "24g", 0, 0.183, 0.2989], ["Cu", "12e", 0.1155, 0, 0.5], ["In", "2a", 0, 0, 0]], "relaxed_in": "r²SCAN", "starting_structure": "a calculated one from the Alexandria database"}, "values": {"plasma_frequency_eV": 2.34, "rms_fermi_velocity_1e5_m_per_s": 2.88, "resistivity_times_mean_free_path_1e-16_ohm_m2": 27.9}, "ground_state": {"method": "r²SCAN", "program": "dft", "energy_above_hull_meV_per_atom": 43, "magnetic_order": "none"}, "notes_on_the_results": {"notes": ["On their own k-mesh, these sums have 0.72 states per eV and atom at the Fermi level."]}, "run_times": {"this_property": ["r²SCAN single point with band energies, 9 runs (19 atoms, 5×5×5 k-mesh): from 14 s (bands at 18 k-points) to 3.0 min (bands at 433 k-points) on 16 vCPUs, summing to 12 min.", "BoltzTraP2, band interpolation and Boltzmann transport, 5 runs (19 atoms, 11 bands): from 2 s (76 irreducible k-points) to 5 s (433 irreducible k-points) on 4 vCPUs (AMD EPYC), summing to 16 s.", "Together these used 3.1 vCPU-hours."]}}